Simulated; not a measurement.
{"what": "One H atom of 5 eV hits bare amorphous InGaZnO₄, along the normal, as an ion from a plasma would", "aimed_at": "point 1 of an evenly scattered sequence", "series": "Other records change one of the energy, the projectile, the angle, the aim and the surface.", "method": "Born–Oppenheimer dynamics on r²SCAN forces from plane-wave PAW DFT in VASP, at a cutoff of 400 eV, with the PAW files O_GW_new, Zn_GW, In_d_GW, Ga_d_GW and H_GW, the Γ point, Gaussian smearing of 0.08 eV and no dipole correction. Our script moved the atoms by velocity Verlet, with a varying time step. The slab was relaxed in r²SCAN, to forces of 0.04 eV/Å, and starts at rest, with no thermal or zero-point motion. The H arrives as a neutral atom with 5 eV far from the surface, and stands for an ion that has been neutralised on its way in. It starts spin-polarised, and the total spin is free to change. The atoms at the slab's back are on weak springs, with friction and a mass of at least 16 daltons, so that they take up the shock as a deep solid would. Atoms over 6.1 Å to the side of the first contact have a weaker friction, which takes up what would have spread sideways, unless the projectile has touched them or they're off their sites. Spin-polarised states are tried as atoms come loose. They're also tried every 70 steps while a bond is broken. If a trial's state is lower, and the atom or group that gains the moment is loose, that gets the difference back as motion, having been pulled back by too high a state. Otherwise the difference is lost. Whatever comes clear of the slab is taken out of the cell, and its energy is corrected for the rest of its way by calculating it and the slab apart. The run ends 60 fs after the last atom had 1 eV or was on its way out, or at a limit of time or steps. It goes on for up to 510 fs after the hardest collision while a halogen, or a projectile heavier than He, is driven in and most of the energy is potential, since it may then rebound. If a bond has changed, an atom other than H is over 2 Å from its place, or the slab has gained or lost an atom, it's then relaxed with its back held, which is a sudden quench.", "surface": "The slab was cut from a glass that the learned potential PET-MAD-S 1.6 quenched from the melt, and that r²SCAN+rVV10 relaxed to zero stress. Its lower part is held, and carries three split water molecules. That potential placed the water, and annealed the slab, and r²SCAN+rVV10 then chose among several forms. This is one patch of 1.2 nm² of one glass, whose sites differ from each other and from other patches'. For this impact it was repeated sideways, to 2 times the area. The cell is Ga₂₄In₂₄Zn₂₄O₁₀₂H₁₂, over 233 Å², and 11.4 Å thick. Here only 40 atoms count as its back, and the rest are free.", "known_errors": "This is one trajectory, and no yield or mean. The first collision changes smoothly with the aim and the energy, but what leaves and what damage stays can change wholly with a shift of a few tenths of an Å, as a real surface's vibrations would bring. The surface is undamaged, where one under a plasma is soon disordered. The electrons stay in their ground state, so an ion's neutralisation energy and any heating of the electrons are left out. Along the part of its path that lies no more than 1 Å outside the slab, Lindhard and Scharff's formula puts the projectile's loss to them at 0.6 eV (11% of its energy), which is only a rough guide for so slow an atom. The usual cells' sizes and frictions were tested with the learned potential NEP89 and a ZBL repulsion, on 780 impacts of Ar at 25 to 75 eV on 13 surfaces, against cells of about 800 to 1,500 atoms, which for the amorphous ones were wider but no deeper. The projectile's fate was the same in 97%, and the energy that it kept differed by a mean 0.4% of the impact's. Where either cell lost an atom off its top, both lost as many in about 70%. The counts of broken bonds differed by 28% of their mean. This sort of impact hasn't been checked against measurements.", "depths": "Depths count down from the host's top, which is the highest atom of its own elements in the slab at rest, outside any loose molecule, and are negative above that. Bonds are judged by distance.", "first_atoms_near_the_line_of_flight_in_r²SCAN": [{"atom": "O", "depth_Å": 2.03, "off_the_line_by_Å": 0.86, "bonded_to": "1 Ga, 1 In and 1 Zn", "its_shortest_bond_Å": 1.86, "Bader_charge_e": -1.24}, {"atom": "Zn", "depth_Å": 2.03, "off_the_line_by_Å": 1.02, "bonded_to": "3 O", "its_shortest_bond_Å": 1.87, "Bader_charge_e": 1.23}, {"atom": "In", "depth_Å": 3.81, "off_the_line_by_Å": 1.78, "bonded_to": "5 O", "its_shortest_bond_Å": 2.11, "Bader_charge_e": 1.9}, {"atom": "O", "depth_Å": 4.96, "off_the_line_by_Å": 1.19, "bonded_to": "2 Ga and 1 In", "its_shortest_bond_Å": 1.88, "Bader_charge_e": -1.3}], "the_hardest_collision": {"about": "The step with the greatest force on the projectile, before anything had left. Its potential energy counts from the slab at rest and the projectile far away, and is a single point in each method on r²SCAN's structures.", "fs": 10.2, "depth_Å": 1.71, "nearest_atom": "O", "distance_Å": 0.72, "r²SCAN_force_eV_per_Å": 27.4, "the_projectile's_kinetic_energy_eV": 0.1, "potential_energy_eV": {"r²SCAN": 4.36, "r²SCAN+rVV10": 4.3, "PBEsol": 4.11, "RPBE": 4.62, "HSE06": 4.64}, "the_methods'_spread": "0.53 eV, which is 11% of the impact's energy"}, "starting_structure": {"about": "36 atoms at and beneath the first contact, relaxed in r²SCAN. All places are in Cartesian Å, with x and y from the aim, and z from the host's top. The line of flight crosses x = y = 0 at z = 1.94.", "cell": [[-10.511, 10.751, 0.0], [-11.147, -10.751, 0.0], [0.0, 0.0, 25.4]], "r²SCAN_gap_on_these_k-points_eV": 2.0, "atoms": ["O 2.21 2.76 0.00", "O -2.07 -4.00 -0.42", "In 3.62 1.94 -1.18", "Ga 1.60 3.92 -1.21", "O -0.29 3.81 -1.58", "Zn 2.17 -3.83 -1.62", "O 3.87 -3.15 -1.79", "Ga -2.45 -2.99 -1.89", "O 0.25 0.82 -2.03", "Zn -0.13 -1.01 -2.03", "O -2.01 -1.23 -2.21", "O 3.04 0.37 -2.40", "Ga -0.86 2.26 -2.41", "Zn 3.28 -1.47 -2.44", "O -2.61 1.77 -2.57", "Ga -4.47 2.13 -2.59", "O 1.21 -2.29 -2.61", "O 2.87 3.57 -2.60", "O -1.14 -4.04 -2.88", "O -4.80 0.55 -3.59", "In -2.76 0.05 -3.80", "In 1.53 0.92 -3.81", "O -0.12 2.28 -4.15", "O 4.22 -1.61 -4.20", "Ga 0.74 -2.62 -4.41", "Ga 4.60 0.15 -4.69", "O 0.86 -0.82 -4.96", "Ga -0.46 3.87 -5.02", "O 3.18 1.38 -5.02", "O -0.65 -3.59 -5.27", "O -2.62 -1.07 -5.46", "O 1.97 -3.48 -5.48", "O -2.69 1.69 -5.54", "Zn -1.07 1.88 -6.76", "O 0.76 1.30 -6.80", "Ga 1.06 -0.52 -6.82"]}, "run_times": ["r²SCAN relaxation in VASP, 2 runs (186 atoms): 4,363 to 9,011 s each on 32 vCPUs (AMD EPYC).", "single points of a free atom or molecule in VASP, in several spin states (r²SCAN) (1 atoms): 30 s on 16 vCPUs (AMD EPYC).", "a leg of a r²SCAN trajectory in VASP, 6 runs (187 atoms): 6,190 to 11,886 s each on 32 vCPUs (AMD EPYC, Intel Xeon).", "single points in VASP (r²SCAN, r²SCAN+rVV10, PBEsol, RPBE), 2 runs (186 to 187 atoms): 1,738 to 2,014 s each on 32 vCPUs (AMD EPYC).", "single points of a free atom or molecule in VASP, in several spin states (r²SCAN, r²SCAN+rVV10, PBEsol, RPBE) (1 atoms): 65 s on 16 vCPUs (AMD EPYC).", "r²SCAN single point in VASP, with Bader's charges by critic2 (186 atoms): 1,355 s on 32 vCPUs (AMD EPYC).", "single points in VASP (r²SCAN, HSE06), 2 runs (186 to 187 atoms): 9,814 to 16,127 s each on 32 vCPUs (AMD EPYC).", "single points of a free atom or molecule in VASP, in several spin states (r²SCAN, HSE06) (1 atoms): 119 s on 16 vCPUs (AMD EPYC)."]}